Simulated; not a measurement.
{"formula": "ScMgZrAg", "space_group": "P4mm", "property": "electric field gradients and quadrupole couplings", "method": {"name": "r²SCAN", "program": "dft", "known_error": "In our tests on 74 crystals, 83 quadrupole couplings of various elements lay typically 10% from the measured ones, and within 25% four times in five, though small ones can be far off."}, "notes": ["The gradients are for atoms at rest. Vzz is the tensor's principal value of largest size. A coupling is the size of eQVzz/h, for the isotope's tabulated quadrupole moment Q (Stone, IAEA, INDC(NDS)-0833, 2021)."], "caution": "Some of these results are doubtful; see the notes after them.", "structure": {"cell": {"a": 3.164, "c": 8.468}, "sites": [["Sc", "1a", 0, 0, 0], ["Mg", "1a", 0, 0, 0.455], ["Zr", "1b", 0.5, 0.5, 0.7369], ["Ag", "1b", 0.5, 0.5, 0.2377]], "relaxed_in": "r²SCAN", "starting_structure": "a calculated one from the Alexandria database"}, "values": {"sites": {"Sc": {"Vzz_1e21_V_per_m2": -0.43, "asymmetry": 0.0, "Vzz_axis": "along c", "isotope": "45Sc", "quadrupole_coupling_size_MHz": 2.31, "highest_NQR_line_MHz": 0.495}, "Mg": {"Vzz_1e21_V_per_m2": -0.42, "asymmetry": 0.0, "isotope": "25Mg", "quadrupole_coupling_size_MHz": 2.0, "highest_NQR_line_MHz": 0.599}, "Zr": {"Vzz_1e21_V_per_m2": 0.41, "asymmetry": 0.0, "isotope": "91Zr", "quadrupole_coupling_size_MHz": 1.73, "highest_NQR_line_MHz": 0.518}, "Ag": {"Vzz_1e21_V_per_m2": -3.84, "asymmetry": 0.0}}}, "ground_state": {"method": "r²SCAN", "program": "dft", "energy_above_hull_meV_per_atom": 39, "magnetic_order": "none"}, "notes_on_the_results": {"notes": ["At Mg, Zr and Ag, a coarser mesh of k-points may change the gradient by up to a quarter, or by 0.04 × 10²¹ V/m² where it is small."]}, "run_times": {"this_property": ["r²SCAN single point with electric field gradients (4 atoms, 11,664 k-points): 22 s on 16 vCPUs (AMD EPYC).", "r²SCAN single point with electric field gradients (4 atoms, 4,536 k-points): 28 s on 4 vCPUs (AMD EPYC).", "Together these used 7.7 vCPU-minutes."]}}